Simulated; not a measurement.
{"formula": "Ba3GeO5", "space_group": "I4/mcm", "property": "electronic permittivity and Born charges", "method": {"name": "HSE06 perturbation theory, with the ions held, on the structure from r²SCAN", "program": "dft", "known_error": "In our tests of HSE06 on 19 crystals without moments, the electronic permittivity was typically 2% from the measured one, and at worst 35% too low."}, "notes": ["The indices and the reflectance, at normal incidence, hold well below the gap and above the vibrations, and the polarisability is by Clausius and Mossotti's relation. A single permittivity is a mean over directions, and the single index and the reflectance follow from the mean electronic permittivity. The principal indices are listed lowest first, and the birefringence is their spread.", "Tensors have x along a and y in the plane of a and b, and a Born tensor is that of the atom at its site's listed position, with a row for each direction of the field. An element's sites are numbered in the structure's order.", "The remaining notes are on the crystal's structure and ground state.", "The gap in r²SCAN is typically 20 to 30% too narrow, by our tests."], "caution": "Some of these results are doubtful; see the notes after them.", "values": {"electronic_permittivity": 3.52, "refractive_index": 1.88, "principal_refractive_indices": [1.876, 1.876, 1.878], "birefringence": 0.001, "reflectance_below_the_gap": 0.093, "electronic_polarisability_Å3_per_formula_unit": 17.0, "electronic_permittivity_tensor": [[3.52, 0, 0], [0, 3.52, 0], [0, 0, 3.53]], "born_charges_e": [{"site": "Ba1", "mean": 2.68, "tensor": [[2.61, 0, 0], [0, 2.61, 0], [0, 0, 2.83]]}, {"site": "Ba2", "mean": 2.73, "tensor": [[2.83, -0.09, 0], [-0.09, 2.83, 0], [0, 0, 2.54]]}, {"site": "Ge", "mean": 3.01, "tensor": [[2.83, 0, 0], [0, 2.83, 0], [0, 0, 3.38]]}, {"site": "O1", "mean": -2.62, "tensor": [[-2.74, 0.18, 0], [-0.18, -2.74, 0], [0, 0, -2.37]]}, {"site": "O2", "mean": -2.14, "tensor": [[-2.09, -0.22, -0.33], [-0.22, -2.09, -0.33], [-0.35, -0.35, -2.23]]}]}, "measured": ["Measured on Ba3GeO5 (tetragonal): refractive index 1.91 (at 589 nm, greatest principal value).", "Measured on Ba3GeO5 (tetragonal): refractive index 1.9 (at 589 nm, least principal value)."], "structure": {"cell": {"a": 7.316, "c": 11.639}, "sites": [["Ba", "4a", 0, 0, 0.25], ["Ba", "8h", 0.1819, 0.6819, 0], ["Ge", "4b", 0, 0.5, 0.25], ["O", "4c", 0, 0, 0], ["O", "16l", 0.1348, 0.6348, 0.3424]], "relaxed_in": "r²SCAN", "starting_structure": "a calculated one from the Materials Project"}, "ground_state": {"method": "r²SCAN", "program": "dft", "energy_above_hull_meV_per_atom": 0, "magnetic_order": "none"}, "notes_on_the_results": {"notes": ["The structure's stability wasn't tested in HSE06. In r²SCAN a vibration at Γ is imaginary, at 37i cm⁻¹."]}, "run_times": {"this_property": ["HSE06 single point (18 atoms, 2×2×2 k-mesh): 27 s on 16 vCPUs (Intel Xeon).", "HSE06 DFPT permittivity and Born charges with their ground state, 2 runs (18 atoms): 2.6 min (2×2×2 k-mesh) and 9.0 min (32 k-points) on 16 vCPUs (AMD EPYC).", "Together these used 3.2 vCPU-hours."]}}